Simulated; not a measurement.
{"formula": "Fr2LiPd3F12", "space_group": "R-3m", "property": "refractive index and optical absorption", "method": {"name": "r²SCAN by independent particles, moved to HSE06's gap, without excitons, local fields, phonons or spin–orbit coupling", "program": "dft", "known_error": "We have no test on magnets, and in our tests on 54 other crystals with direct gaps over 1.2 eV, it missed the refractive index measured below the gap by 3% on average."}, "notes": ["Spin–orbit coupling, which is left out, may change the gap and this spectrum.", "The onsets share the error of HSE06's gap. In our one test on a magnet of a 4d or 5d metal HSE06's gap was about 2 eV wider than the measured one, and in 44 magnetic insulators of 3d metals it missed by 0.7 eV on average.", "Coordinates of k are in the reciprocal axes of the conventional cell.", "The remaining notes are on the crystal's structure and ground state.", "Nearly all the compounds of Fr from which the hull is built are copies of like elements' compounds, so a missing competing phase is likelier than usual.", "r²SCAN can choose the wrong magnetic order, or give one to a crystal that really has none."], "caution": "Some of these results are doubtful; see the notes after them.", "structure": {"cell": {"a": 7.652, "c": 17.572}, "sites": [["Fr", "6c", 0, 0, 0.3687], ["Li", "3a", 0, 0, 0], ["Pd", "9d", 0.5, 0, 0.5], ["F", "18h", 0.131, 0.869, 0.194], ["F", "18h", 0.1291, 0.8709, 0.9388]], "relaxed_in": "r²SCAN", "starting_structure": "a guess, made by putting other elements into another crystal's structure, with its cell estimated from like compounds, by learned potentials and a fit to DFT's volumes"}, "values": {"refractive_index_at_long_wavelengths": 1.88, "electronic_permittivity": 3.54, "refractive_index_at_589_nm": 2.13, "refractive_index_at_589_nm_by_polarisation": {"across c": 2.27, "along c": 1.81}, "birefringence_at_long_wavelengths": 0.224, "birefringence_at_589_nm": 0.551, "abbe_number": null, "onset_of_direct_absorption_at_1_per_μm_eV": 2.3, "onset_above_band_gap_eV": 0.21, "onset_of_direct_absorption_at_10_per_μm_eV": 2.56, "direct_absorption_at_589_nm_per_μm": 0, "efficiency_of_an_ideal_solar_cell_0.5_μm_thick_by_direct_absorption_percent": 14.5}, "ground_state": {"method": "r²SCAN", "program": "dft", "energy_above_hull_meV_per_atom": 13, "magnetic_order": "ferrimagnetic", "kind_of_order_is_decided_in_this_method": false}, "notes_on_the_results": {"notes": ["Every transition is moved up by 1.49 eV, which makes the least direct gap 2.29 eV, as in HSE06. The band gap in HSE06 is 2.09 eV, and without phonons nothing is absorbed between the two.", "The transition across r²SCAN's least direct gap, at a point near k = (0.5, 0, 0.13), is forbidden or nearly so: its Kane energy 2|p|²/m is under 0.01 eV. No transition at that point up to 3.0 eV higher has a mean Kane energy of 1 eV.", "Some polarisation reaches 1 per μm at 2.29 eV, and at 3.30 eV all of them do, a spread of 1.01 eV. By axis, it is first reached at 2.29 eV across c and 3.30 eV along c.", "Up to 9 eV, the mean ε₂, smoothed by 0.1 eV, has peaks of 3.9 at 3.0 eV and 3.0 at 6.5 eV.", "The mean index rises by 0.4470 from 656 to 486 nm, for an Abbe number of 2.5, which doesn't count, since the crystal absorbs at or near those wavelengths.", "Sunlight (AM1.5G) offers 12.7 mA/cm² above the band gap of 2.09 eV, of which a film 500 nm thick on a mirror, with no reflection at its front, absorbs 8.8 by direct transitions. With only the radiative loss of a perfect absorber with that gap, a film's efficiency would be 14.5%. That is as uncertain as the absorption near the edge.", "The shift exceeds the gap that it corrects, so the strength of the absorption near the edge is uncertain. Where that absorption is strong, the index is uncertain too, even at long wavelengths. In a magnet one shift for all transitions is crude, and those within an ion's own shell, which colour many such crystals, are missing. Its magnetic order, with its orbitals, has less symmetry than the given structure, and so adds to any difference between polarisations. Domains, or warmth, would average that part out.", "The order of its spins splits polarisations that the given structure makes alike, so the spread of the onsets is unsure, and the birefringence may owe something to that order.", "The remaining notes are on the crystal's structure and ground state.", "The magnetic order is undecided, since the lowest states are too close to rank with confidence.", "The gap depends on the order: in r²SCAN and on the same k-points, another state, with opposed spins and no net moment, has a gap that is 0.15 eV wider.", "In its magnetic order, a distortion strains the crystal by up to 1.4% and shifts atoms by up to 0.06 Å, which is averaged out in the structure that is given.", "Without a U, the gap in r²SCAN of a compound with moments on an open d shell can be several times too narrow."]}, "run_times": {"this_property": ["HSE06 single point with band energies (18 atoms, 3×3×3 k-mesh, bands at 6 k-points, spin-polarised): 52 s on 32 vCPUs (Intel Xeon).", "r²SCAN single point with independent-particle optics, 2 runs (18 atoms, 6×6×6 k-mesh, spin-polarised): 97 s (1 k-point for the optics, 40 empty bands) and 27 min (76 empty bands, k·p interpolation between the k-points) on 16 vCPUs (Intel Xeon).", "Together these used 8.0 vCPU-hours."]}}